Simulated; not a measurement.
{"material": "amorphous Si₀.₇Ta₀.₃O₁.₃₁N₀.₅₆ on GaN", "family": "amorphous insulators on GaN and silicon carbide", "design": {"channel": "GaN", "host": "Si", "guest": "Ta", "share": 0.3, "nitrogen": 0.3}, "what": "one cell of amorphous Si₀.₇Ta₀.₃O₁.₃₁N₀.₅₆", "formula": "Ta12N22O53Si28", "method": "Quenched from the melt with the learned potential PET-MAD, which also gave the vibrations, and relaxed with its cell in r²SCAN (our DFT code). The gap with vibrations is from one snapshot, so its difference from the gap at rest is noisy. A gap is at Γ. It passes over one filled level for every 20 anions, and up to as many empty ones that are spread over fewer than ten atoms. The optical permittivity is from r²SCAN in VASP.", "check_against_measurements": {"summary": "Barriers for holes were compared with 18 photoemission values from three groups, mostly of simple oxides on GaN. A change of insulator within one group's values was 0.63 eV off, against 1.03 eV for predicting no change, but among the metal oxides alone it was hardly better than predicting no change. Barriers for electrons failed the same check (1.6 eV off, no better than no change), and oxynitrides, the interface's own dipole and the other properties are unchecked.", "properties": {"barrier for holes": {"bar": "missed, with an error in a change of 0.63 eV, where 0.5 was allowed and predicting no change gives 1.03", "least_change_taken_as_resolved": "0.65 eV"}}, "failed": {"barrier for electrons": "an error in a change of 1.63 eV, against a bar of 0.50 and 1.60 for predicting no change"}}, "known_limit": "Against 12 measured cases on GaN and SiC, ten of this method's conduction edges were within about 0.8 eV, as often high as low. MgO's was about 3 eV too low, and that of an oxide of Al and Ti 1.5 eV too high. So a change in the barrier for electrons between insulators was no better than predicting none.", "caveats": ["By our own rule, a cell is partly crystallised if its cations' strongest Bragg peak is over half a perfect crystal's. Glassy ones have 0.15 to 0.4 of it, and some lie between.", "The hybrid's gaps of these glasses can miss those of real films by about 2 eV either way. Silica's is 9.9 eV against a measured 8.9 (Afanas'ev and Stesmans, 2000), and MgO's barriers on GaN are 2.3 eV for holes and 0.1 for electrons, against a measured 1.2 and 2.8 (Supardan and colleagues, 2019)."], "quench_ps": 13.8, "partly_crystallised": false, "density_g_cm3": 4.179, "optical_permittivity_zz": 3.179, "gap_ev": {"r2scan": 3.438, "hse06": 4.392, "dielectric_dependent_pbe0": 5.668, "dielectric_dependent_pbe0_with_vibrations": 6.019}, "cations": {"Si": {"anions_around": 4.0, "median_bond_angstrom": 1.65}, "Ta": {"anions_around": 4.917, "median_bond_angstrom": 1.936}}, "largest_force_left_ev_angstrom": 0.054, "structure_from_learned_potential": {"lattice_angstrom": [[11.825, 0.0, 0.0], [0.0, 11.825, 0.0], [0.0, 0.0, 11.825]], "sites_fractional": [["N", 0.9066, 0.3913, 0.1084], ["Ta", 0.4856, 0.2511, 0.2569], ["Ta", 0.1631, 0.1438, 0.753], ["O", 0.2126, 0.0337, 0.1451], ["O", 0.9643, 0.6373, 0.808], ["N", 0.5799, 0.4706, 0.4735], ["O", 0.7209, 0.4822, 0.2917], ["Si", 0.9328, 0.6828, 0.1511], ["O", 0.7917, 0.5006, 0.6439], ["N", 0.4429, 0.8298, 0.3718], ["N", 0.7752, 0.1046, 0.5615], ["O", 0.0006, 0.8487, 0.4733], ["O", 0.7012, 0.4806, 0.0521], ["O", 0.0226, 0.465, 0.6421], ["N", 0.033, 0.1797, 0.105], ["Ta", 0.677, 0.5674, 0.7429], ["O", 0.3662, 0.7765, 0.6792], ["O", 0.6462, 0.0697, 0.9963], ["O", 0.2603, 0.8018, 0.0644], ["Ta", 0.0461, 0.9759, 0.3847], ["Si", 0.686, 0.084, 0.1278], ["Si", 0.9279, 0.7862, 0.5732], ["Ta", 0.875, 0.4432, 0.2818], ["O", 0.3096, 0.633, 0.2645], ["Si", 0.9283, 0.1471, 0.2002], ["O", 0.9465, 0.2602, 0.9201], ["Si", 0.0031, 0.3038, 0.0393], ["Si", 0.9112, 0.5099, 0.5712], ["Si", 0.0812, 0.0413, 0.1103], ["O", 0.2871, 0.0644, 0.824], ["N", 0.3293, 0.39, 0.9055], ["O", 0.6675, 0.7904, 0.3121], ["O", 0.9813, 0.104, 0.457], ["O", 0.7515, 0.6689, 0.8365], ["N", 0.6004, 0.4792, 0.843], ["Si", 0.1283, 0.8103, 0.0266], ["O", 0.5933, 0.0112, 0.3972], ["O", 0.3219, 0.3795, 0.1398], ["O", 0.8013, 0.8381, 0.5658], ["Ta", 0.7218, 0.9643, 0.4979], ["N", 0.49, 0.1814, 0.868], ["Si", 0.1263, 0.4243, 0.7186], ["N", 0.1211, 0.7722, 0.8848], ["O", 0.4849, 0.2401, 0.4184], ["Si", 0.6319, 0.1523, 0.8895], ["N", 0.4922, 0.7889, 0.1469], ["N", 0.9373, 0.5813, 0.2514], ["O", 0.5331, 0.6229, 0.2911], ["Ta", 0.5932, 0.3182, 0.5046], ["Si", 0.538, 0.7626, 0.2785], ["Si", 0.5834, 0.4676, 0.985], ["Si", 0.2571, 0.021, 0.538], ["N", 0.8796, 0.6226, 0.0255], ["O", 0.3814, 0.5897, 0.7932], ["O", 0.0558, 0.7346, 0.1135], ["Ta", 0.0126, 0.8952, 0.843], ["O", 0.465, 0.7749, 0.8792], ["Si", 0.4471, 0.7046, 0.7618], ["Si", 0.7321, 0.175, 0.6778], ["O", 0.8822, 0.8269, 0.9065], ["O", 0.1528, 0.6949, 0.6806], ["O", 0.5836, 0.8965, 0.5621], ["O", 0.2668, 0.5531, 0.0575], ["N", 0.0687, 0.9437, 0.0041], ["O", 0.1924, 0.0287, 0.417], ["Si", 0.5887, 0.5001, 0.3336], ["Si", 0.835, 0.4828, 0.0208], ["O", 0.8351, 0.2584, 0.7264], ["O", 0.9772, 0.8362, 0.6946], ["O", 0.1209, 0.3714, 0.0195], ["O", 0.3905, 0.0053, 0.5131], ["O", 0.5621, 0.6698, 0.6959], ["Ta", 0.4119, 0.8299, 0.0231], ["O", 0.2625, 0.4243, 0.68], ["Si", 0.3297, 0.0915, 0.1117], ["O", 0.8127, 0.944, 0.3609], ["Ta", 0.2873, 0.7636, 0.3485], ["N", 0.6055, 0.178, 0.1978], ["O", 0.2104, 0.9049, 0.6011], ["Ta", 0.8805, 0.2415, 0.4522], ["O", 0.8408, 0.4412, 0.8855], ["O", 0.6955, 0.953, 0.1694], ["O", 0.8564, 0.7921, 0.1916], ["O", 0.1076, 0.2947, 0.7609], ["N", 0.33, 0.1925, 0.0092], ["Si", 0.2463, 0.4207, 0.0271], ["O", 0.5254, 0.345, 0.0186], ["N", 0.4959, 0.4215, 0.2534], ["Si", 0.4225, 0.288, 0.9489], ["N", 0.9095, 0.4119, 0.458], ["Si", 0.8719, 0.6887, 0.8976], ["O", 0.1639, 0.846, 0.3115], ["O", 0.8154, 0.1277, 0.1278], ["O", 0.6847, 0.0921, 0.7766], ["O", 0.7222, 0.2754, 0.4294], ["O", 0.3705, 0.1427, 0.2299], ["Si", 0.3847, 0.092, 0.9148], ["Si", 0.2444, 0.7736, 0.6185], ["Si", 0.1016, 0.6531, 0.8032], ["Si", 0.4962, 0.9359, 0.4608], ["O", 0.6287, 0.2674, 0.653], ["Si", 0.8345, 0.3051, 0.8571], ["N", 0.2145, 0.1333, 0.6112], ["N", 0.9054, 0.2496, 0.2989], ["O", 0.7146, 0.2614, 0.9089], ["O", 0.2567, 0.7148, 0.4942], ["O", 0.0417, 0.0438, 0.7809], ["O", 0.9289, 0.6481, 0.5535], ["Ta", 0.3954, 0.529, 0.1679], ["Si", 0.7634, 0.8703, 0.2531], ["O", 0.4963, 0.5583, 0.0462], ["N", 0.4049, 0.995, 0.0221], ["Si", 0.2981, 0.4852, 0.8021], ["N", 0.1569, 0.5227, 0.8264], ["N", 0.998, 0.0193, 0.2326]]}, "structure_after_r2scan": {"lattice_angstrom": [[11.741, 0.382, 0.115], [0.382, 11.644, -0.176], [0.115, -0.176, 11.974]], "sites_fractional": [["N", 0.9001, 0.3912, 0.1061], ["Ta", 0.467, 0.2642, 0.2458], ["Ta", 0.1552, 0.1392, 0.7546], ["O", 0.2177, 0.0271, 0.1406], ["O", 0.9603, 0.6389, 0.8081], ["N", 0.5815, 0.4694, 0.4682], ["O", 0.7222, 0.4886, 0.29], ["Si", 0.9402, 0.6776, 0.146], ["O", 0.8052, 0.496, 0.6521], ["N", 0.4379, 0.8541, 0.3667], ["N", 0.7822, 0.1042, 0.5589], ["O", 0.0007, 0.8431, 0.479], ["O", 0.6921, 0.4919, 0.0565], ["O", 0.0368, 0.4566, 0.6336], ["N", 0.0329, 0.1751, 0.0996], ["Ta", 0.6873, 0.5602, 0.7568], ["O", 0.3683, 0.7561, 0.6724], ["O", 0.6593, 0.0649, 0.9914], ["O", 0.2681, 0.7895, 0.0525], ["Ta", 0.0372, 0.9594, 0.3766], ["Si", 0.6866, 0.0914, 0.1231], ["Si", 0.9279, 0.7851, 0.5783], ["Ta", 0.8785, 0.4455, 0.2805], ["O", 0.3153, 0.6607, 0.2706], ["Si", 0.9274, 0.1505, 0.1949], ["O", 0.95, 0.2587, 0.9186], ["Si", 0.0029, 0.3011, 0.038], ["Si", 0.9191, 0.5062, 0.573], ["Si", 0.0844, 0.0348, 0.11], ["O", 0.2939, 0.0724, 0.8161], ["N", 0.3299, 0.3917, 0.9168], ["O", 0.6677, 0.8067, 0.3114], ["O", 0.9922, 0.1028, 0.4484], ["O", 0.7436, 0.6749, 0.8484], ["N", 0.5997, 0.4797, 0.8501], ["Si", 0.1336, 0.7992, 0.0189], ["O", 0.5879, 0.0308, 0.4099], ["O", 0.3276, 0.3753, 0.1503], ["O", 0.7988, 0.8387, 0.5678], ["Ta", 0.7211, 0.9677, 0.4973], ["N", 0.4961, 0.1775, 0.8706], ["Si", 0.133, 0.4171, 0.7195], ["N", 0.1233, 0.7684, 0.8772], ["O", 0.4751, 0.2563, 0.4042], ["Si", 0.6404, 0.1481, 0.8877], ["N", 0.499, 0.795, 0.1446], ["N", 0.945, 0.5778, 0.2462], ["O", 0.5392, 0.6394, 0.302], ["Ta", 0.5902, 0.3152, 0.4939], ["Si", 0.5383, 0.777, 0.2777], ["Si", 0.5775, 0.4724, 0.9881], ["Si", 0.2467, 0.0107, 0.5505], ["N", 0.8761, 0.6234, 0.0262], ["O", 0.3823, 0.5768, 0.7907], ["O", 0.0613, 0.7206, 0.0986], ["Ta", 0.0077, 0.8965, 0.8478], ["O", 0.469, 0.7628, 0.8716], ["Si", 0.4495, 0.6875, 0.7577], ["Si", 0.7345, 0.1796, 0.6743], ["O", 0.878, 0.8325, 0.9136], ["O", 0.1527, 0.6851, 0.6734], ["O", 0.5832, 0.8982, 0.5563], ["O", 0.2498, 0.5468, 0.0787], ["N", 0.0718, 0.9363, 0.0047], ["O", 0.1995, 0.971, 0.4274], ["Si", 0.5875, 0.5096, 0.3337], ["Si", 0.8271, 0.4869, 0.0234], ["O", 0.8349, 0.2584, 0.7281], ["O", 0.9729, 0.8353, 0.6994], ["O", 0.1213, 0.3658, 0.0261], ["O", 0.3832, 0.0136, 0.5315], ["O", 0.5693, 0.6522, 0.6924], ["Ta", 0.4199, 0.8216, 0.0179], ["O", 0.2728, 0.4029, 0.6893], ["Si", 0.3316, 0.089, 0.1087], ["O", 0.8214, 0.9453, 0.3619], ["Ta", 0.2777, 0.7968, 0.3511], ["N", 0.592, 0.1863, 0.1874], ["O", 0.2103, 0.9059, 0.6322], ["Ta", 0.8847, 0.2439, 0.4455], ["O", 0.8327, 0.4426, 0.8871], ["O", 0.7029, 0.9634, 0.172], ["O", 0.8656, 0.7937, 0.1929], ["O", 0.1056, 0.2951, 0.7717], ["N", 0.333, 0.1942, 0.0116], ["Si", 0.2452, 0.4122, 0.0398], ["O", 0.5268, 0.3485, 0.0211], ["N", 0.4927, 0.4374, 0.2536], ["Si", 0.4279, 0.2867, 0.9543], ["N", 0.9099, 0.4118, 0.4579], ["Si", 0.8667, 0.6932, 0.9024], ["O", 0.14, 0.8433, 0.2851], ["O", 0.811, 0.1415, 0.1296], ["O", 0.6936, 0.0928, 0.7699], ["O", 0.7238, 0.2676, 0.4175], ["O", 0.3665, 0.14, 0.2273], ["Si", 0.388, 0.0915, 0.9108], ["Si", 0.2429, 0.7686, 0.6219], ["Si", 0.0983, 0.6512, 0.7958], ["Si", 0.4925, 0.9497, 0.4646], ["O", 0.6286, 0.2735, 0.6445], ["Si", 0.8345, 0.3028, 0.8588], ["N", 0.1837, 0.1309, 0.6064], ["N", 0.9154, 0.2563, 0.295], ["O", 0.7182, 0.2574, 0.9124], ["O", 0.2497, 0.7347, 0.4884], ["O", 0.035, 0.0453, 0.7931], ["O", 0.9335, 0.6448, 0.5576], ["Ta", 0.3865, 0.5405, 0.1723], ["Si", 0.7678, 0.8763, 0.2533], ["O", 0.48, 0.5676, 0.0463], ["N", 0.4062, 0.9892, 0.0112], ["Si", 0.2996, 0.4762, 0.8072], ["N", 0.1562, 0.5199, 0.8237], ["N", 0.9966, 0.0204, 0.2286]]}, "run_times": ["r²SCAN and HSE06 on the channel's crystal in our DFT code (4 atoms): 11 s on 16 vCPUs (Intel Xeon).", "melt, quench and vibrations of the glass with PET-MAD, 6 runs (115 atoms): 1,551 to 2,114 s each on 4 vCPUs (AMD EPYC).", "r²SCAN relaxation of the glass in our DFT code, 6 runs (115 atoms): 243 to 648 s each on 16 vCPUs (AMD EPYC, Intel Xeon).", "levels of the glass in our DFT code, once with HSE06 and twice with dielectric-dependent PBE0, 6 runs (115 atoms): 191 to 747 s each on 16 vCPUs (AMD EPYC, Intel Xeon).", "melt and quench of the insulator on the channel with PET-MAD, 10 runs (299 atoms): 1,146 to 1,755 s each on 16 vCPUs (AMD EPYC, Intel Xeon).", "r²SCAN relaxation of the stack in our DFT code, 10 runs (389 atoms): 468 to 1,079 s each on 16 vCPUs (AMD EPYC, Intel Xeon)."]}